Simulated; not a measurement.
{"material": "P6₃mc BeO(10-10) on P6₃/mmc Ru(10-10)", "what": "A dielectric film's permittivity, and the inverse capacitance of its ideal interface, calculated in r²SCAN+rVV10", "check_against_measurements": "The interface capacitance from this method failed its check against measurements, so it is only an ideal, abrupt interface's and shouldn't be taken for a real device's. On six measured capacitors it did worse than guessing, being about 60 m²/F too low for two of amorphous Al₂O₃, for which sapphire stood in, and from 7 too low to 9 too high for the others. The permittivities were far better than guessing, but also missed the bars that were set beforehand: the static one through a few crystals with soft modes, and the electronic one narrowly.", "cell": {"method": "Both lattices are from r²SCAN+rVV10 in VASP, and the electrode is strained to fit the film. This is the pair's smallest fit, whose faces needn't be those that would grow. The learned potential PET-MAD, with D3's dispersion, relaxed 32 placings and chose the endings and how the two lie. r²SCAN+rVV10 in our DFT code then relaxed the stack to 0.01 eV/Å, within any symmetry that it nearly had, and with the electrode's last 3 Å held where that potential left it. The DFT runs have no spin. It wasn't searched for unstable modes, and nothing tests whether the two would react.", "film": {"bulk_lattice_lengths_A": [2.689, 2.689, 4.366], "atoms": 40, "thickness_between_outer_atoms_A": 21.6, "plane_at_the_interface_before_relaxing": "1 Be and 1 O"}, "electrode": {"bulk_lattice_lengths_A": [2.699, 2.699, 4.267], "atoms": 10, "thickness_between_outer_atoms_A": 9.8, "plane_at_the_interface_before_relaxing": "1 Ru", "strain_in_the_plane": "+2.3% and −0.4%"}, "shortest_distance_across": "2.13 Å, from the electrode's Ru to the film's O"}, "definitions": "The permittivity is along the film's normal. For a film of thickness t, 1/C per area is t/(ε ε₀) plus this one interface's inverse capacitance, and a capacitor's other interface adds its own. t counts from where the film would begin if all its atoms had the density of its middle, and each Å by which that plane is moved into the film adds 11.29/ε m²/F. A negative value only means that the film acts thinner than t. The added oxide thickness is the same quantity in Å of SiO₂. The electrode's imperfect screening is included. A small part of that, the Fermi level's rise within its bands, was worked out from its levels outside the program. Here t counts from 1.25 Å above the electrode's highest atom. Our DFT code's own output counts t from the input's dielectric_boundary, midway between the two sides, and lacks that small part, so it prints another value.", "with_relaxed_ions": {"method": "r²SCAN+rVV10, on 10×6 k-points with 0.15 eV of Gaussian smearing. A charged sheet over the film draws in 3×10¹² electrons per cm², and the values come from a straight line through the potential's change in the film. The ions relax in its field, at 0 K, with the film free along its normal and in shear but clamped in its plane. Constant forces cancel those that the first relaxation left.", "program": "Our DFT code (PAW, 500 eV)", "known_error": "The permittivity was a median of 4% from measurements at room temperature, on 39 crystals, but four of the five measured above 30 came out 18 to 110% too high. The inverse capacitance failed its check, and in trials on about 40 stacks a thicker film, a tighter relaxation or an electrode's finer k-mesh moved it by up to 0.8 m²/F, but for one that then fell into another structure.", "errors_from_the_lines_bend_and_any_leak_alone": {"permittivity": 0.03, "inverse_capacitance_m2_per_F": 0.08}, "static_permittivity": 6.7, "inverse_interface_capacitance_m2_per_F": -0.8, "added_oxide_thickness_A": -0.3}, "with_frozen_ions": {"method": "r²SCAN+rVV10, on 10×6 k-points with 0.15 eV of Gaussian smearing. A charged sheet over the film draws in 3×10¹² electrons per cm², and the values come from a straight line through the potential's change in the film. The ions are frozen.", "program": "Our DFT code (PAW, 500 eV)", "known_error": "The permittivity was 5% too high on average, against 36 measured crystals. This inverse capacitance wasn't compared with measurements. A k-mesh twice as fine moved it by up to 0.3 m²/F on ten electrodes. VASP repeated it within 0.5 on five of the six stacks that had a value in both codes.", "errors_from_the_lines_bend_and_any_leak_alone": {"permittivity": 0.003, "inverse_capacitance_m2_per_F": 0.04}, "electronic_permittivity": 2.95, "inverse_interface_capacitance_m2_per_F": -0.1, "added_oxide_thickness_A": 0.0}, "bulk_crystal": {"method": "The dielectric response of the film's bulk crystal in r²SCAN+rVV10, along the film's normal, at 0 K and in a fixed cell", "program": "our DFT code", "known_error": "Against measurements, the electronic value was 5% too high on average (41 crystals). The static one was a median of 5% off (43), but up to 60% too high where a mode is soft, and over three times too high in rutile.", "pressure_at_this_lattice_GPa": -0.4, "static_permittivity": 6.71, "electronic_permittivity": 2.95}, "structure": {"about": "As relaxed above. The first 40 atoms are the film's.", "cell_in_the_plane_A": [[2.689, 0.0], [0.0, 4.366]], "symbols": "Be O Be O Be O Be O Be O Be O Be O Be O Be O Be O Be O Be O Be O Be O Be O Be O Be O Be O Be O Be O Ru Ru Ru Ru Ru Ru Ru Ru Ru Ru", "positions_A": "1.35 4.22 39.27; 1.35 2.74 39.48; 2.69 2.19 38.86; 2.69 0.53 38.79; 2.69 4.35 37.16; 2.69 2.72 37.18; 1.35 2.19 36.43; 1.35 0.53 36.42; 1.35 4.36 34.86; 1.35 2.72 34.87; 2.69 2.18 34.10; 2.69 0.53 34.09; 2.69 4.36 32.54; 2.69 2.71 32.54; 1.35 2.18 31.77; 1.35 0.53 31.77; 1.35 4.36 30.22; 1.35 2.71 30.21; 2.69 2.18 29.44; 2.69 0.53 29.44; 2.69 4.36 27.89; 2.69 2.71 27.89; 1.35 2.18 27.11; 1.35 0.53 27.11; 1.35 4.36 25.56; 1.35 2.71 25.56; 2.69 2.17 24.79; 2.69 0.53 24.79; 2.69 4.36 23.24; 2.69 2.71 23.23; 1.35 2.17 22.46; 1.35 0.52 22.47; 1.35 -0.01 20.91; 1.35 2.71 20.90; 2.69 2.17 20.13; 2.69 0.52 20.15; 0.00 4.35 18.58; 0.00 2.72 18.55; 1.35 2.14 17.84; 1.35 0.56 17.92; 0.00 2.68 6.00; 1.35 0.50 6.64; 1.35 2.69 8.16; 0.00 0.50 8.92; 0.00 2.68 10.51; 1.35 0.51 11.25; 1.35 2.70 12.86; 0.00 0.49 13.60; 0.00 2.67 15.13; 1.35 0.53 15.78"}, "run_times": ["structure search with the learned potential PET-MAD and D3 (50 atoms): 136 s on 16 vCPUs (AMD EPYC).", "r²SCAN+rVV10 relaxation of the stack in our DFT code (50 atoms): 71 s on 16 vCPUs (AMD EPYC).", "r²SCAN+rVV10 gating of the stack with frozen ions in our DFT code (50 atoms): 106 s on 16 vCPUs (AMD EPYC).", "r²SCAN+rVV10 gating of the stack with relaxed ions in our DFT code (50 atoms): 424 s on 16 vCPUs (AMD EPYC).", "r²SCAN+rVV10 dielectric response of the bulk crystal in our DFT code (4 atoms): 13 s on 16 vCPUs (AMD EPYC)."]}